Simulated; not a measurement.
{"formula": "BaYAuS3", "space_group": "Cmcm", "property": "band gap", "method": {"name": "HSE06, without phonons or spin–orbit coupling, but for the values that name the coupling", "program": "dft", "known_error": "In our tests on 150 semiconductors to which it gave 1 to 4 eV, HSE06 missed the measured gap by 0.3 eV on average, and was up to about 1 eV too narrow in ionic ones."}, "notes": ["The change that spin–orbit coupling makes to the gap is from HSE06 made self-consistent with it.", "Coordinates of k are in the reciprocal axes of the conventional cell."], "values": {"band_gap_eV": 2.48, "gap_type": "indirect", "valence_top_at": "Γ", "conduction_bottom_at": "zone-boundary point k = (0, 1, 0)", "least_direct_gap_eV": 2.65, "least_direct_gap_at": "zone-boundary point k = (0, 1, 0)", "band_gap_with_spin_orbit_eV": 2.46, "least_direct_gap_with_spin_orbit_eV": 2.61}, "structure": {"cell": {"a": 4.101, "b": 13.729, "c": 10.342}, "sites": [["Ba", "4c", 0, 0.2541, 0.25], ["Y", "4a", 0, 0, 0], ["Au", "4c", 0, 0.5402, 0.25], ["S", "4c", 0, 0.9248, 0.25], ["S", "8f", 0, 0.3651, 0.5484]], "relaxed_in": "r²SCAN", "starting_structure": "a calculated one from the Open Quantum Materials Database"}, "ground_state": {"method": "r²SCAN", "program": "dft", "energy_above_hull_meV_per_atom": 72, "band_gap_eV": 1.95, "band_gap_with_spin_orbit_eV": 1.93, "magnetic_order": "none"}, "notes_on_the_results": {"notes": ["The remaining notes are on the crystal's structure and ground state.", "The crystal's relaxation began in space group Pnma with 24 atoms in the primitive cell, and ended within 0.03 Å of the higher symmetry of space group Cmcm."]}, "run_times": {"this_property": ["HSE06 single point with band energies (12 atoms, 48 k-points, bands at 1 k-point): 31 s on 16 vCPUs (Intel Xeon).", "HSE06 single point (12 atoms, 12 k-points): 5 s on 16 vCPUs (AMD EPYC).", "HSE06+SOC single point (12 atoms, 12 k-points): 75 s on 16 vCPUs (Intel Xeon).", "Together these used 30 vCPU-minutes."]}}